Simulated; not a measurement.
{"formula": "Y6Ge2BiSe3", "space_group": "C2/m", "property": "plasma frequency and Fermi velocity", "method": {"name": "r²SCAN+rVV10", "program": "The DFT code and BoltzTraP2 26.3.1", "known_error": "In our tests on 28 metals, its plasma frequencies missed the measured ones by 13% in the median and were mostly too high, most of all in the magnets Fe and FeSn, at 1.7 and 2.6 times the measured."}, "notes": ["BoltzTraP2 interpolated the bands from 205 irreducible k-points. The sums over the Fermi surface are at 300 K, without spin–orbit coupling. The plasma frequency is Drude's, unscreened. All electrons are taken to have one mean free path λ, which isn't calculated. Correlations that make electrons heavier are left out."], "values": {"plasma_frequency_eV": 3.02, "rms_fermi_velocity_1e5_m_per_s": 6.93, "resistivity_times_mean_free_path_1e-16_ohm_m2": 38.4, "lowest_plasma_frequency_eV": 2.6, "highest_plasma_frequency_eV": 3.37, "resistivity_times_mean_free_path_along_best_axis_1e-16_ohm_m2": 32.3, "resistivity_times_mean_free_path_along_worst_axis_1e-16_ohm_m2": 49.6}, "structure": {"cell": {"a": 18.166, "b": 4.168, "c": 8.364, "beta": 102.85}, "sites": [["Y", "4i", 0.1711, 0, 0.5761], ["Y", "4i", 0.1718, 0, 0.1014], ["Y", "4i", 0.4935, 0, 0.7362], ["Ge", "4i", 0.3328, 0, 0.6649], ["Bi", "2a", 0, 0, 0], ["Se", "2c", 0, 0, 0.5], ["Se", "4i", 0.3357, 0, 0.1663]], "relaxed_in": "r²SCAN+rVV10", "starting_structure": "a calculated one from the Alexandria database"}, "ground_state": {"method": "r²SCAN+rVV10", "program": "dft", "energy_above_hull_meV_per_atom": 37, "magnetic_order": "none"}, "notes_on_the_results": {"notes": ["The plasma frequency is 3.37 eV along b, 3.04 at 2° from the normal to the ab plane and 2.60 at 2° from a, with a root mean square of 3.02. On their own k-mesh, these sums have 0.19 states per eV and atom at the Fermi level.", "The resistivity times λ is 32.3 × 10⁻¹⁶ Ω m² along b, 37.2 at 7° from the normal to the ab plane and 49.6 at 7° from a, with a harmonic mean of 38.4."]}, "run_times": {"this_property": ["r²SCAN+rVV10 single point with band energies, 3 runs (12 atoms, 160 k-points): from 14 s (bands at 80 k-points) to 98 s (bands at 320 k-points) on 16 vCPUs, summing to 2.1 min.", "BoltzTraP2, band interpolation and Boltzmann transport, 2 runs (12 atoms): 3 s (3 bands, 80 irreducible k-points) and 4 s (5 bands, 205 irreducible k-points) on 4 vCPUs (AMD EPYC).", "Together these used 35 vCPU-minutes."]}}